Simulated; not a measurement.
{"formula": "Pr5Ta2O12", "space_group": "C2/m", "property": "band gap", "method": {"name": "HSE06, without phonons or spin–orbit coupling", "program": "our DFT code", "known_error": "We have no test on such magnets, and in our tests on 44 magnetic insulators of 3d metals HSE06 missed the measured gap by 0.7 eV on average."}, "notes": ["Whether the gap is direct is judged in the zone of the magnetic cell, which is twice as large as the crystal's primitive cell and folds its bands.", "Real 4f levels can lie within the gap, and absorb light below it.", "Spin–orbit coupling, which is left out, may change this gap.", "An atomic sphere holds only a third to three quarters of a 4d or 5d ion's spin.", "The remaining notes are on the crystal's structure and ground state.", "Pr is calculated as trivalent, with its 4f electrons held in the core, so their moment and levels are left out. Its PAW file is pslibrary's, regenerated with an added f projector that was set by agreement with VASP.", "Pr's filled 4f level can really lie above the anions' bands, and narrow the gap greatly. Pr₂O₃'s measured optical gap is 3.9 eV (quoted by Boust et al., arXiv:2110.00400), while in our test HSE06 gave 5.3 with Pr's 4f shell frozen.", "The ground state's values with spin–orbit coupling are our DFT code's without it, plus the changes that VASP finds in r²SCAN, since our DFT code can't add it with our PAW files that hold 4f electrons in the core.", "r²SCAN can choose the wrong magnetic order, or give one to a crystal that really has none."], "values": {"band_gap_eV": 1.66, "gap_type": "indirect, but nearly direct", "least_direct_gap_eV": 1.69, "band_gap_with_spin_orbit_eV": null, "sizes_of_the_largest_moments_within_atomic_spheres_μB": {"Ta": 0.17}}, "structure": {"cell": {"a": 12.887, "b": 6.08, "c": 7.756, "beta": 107.46}, "sites": [["Pr", "2a", 0, 0, 0], ["Pr", "4i", 0.3056, 0, 0.1401], ["Pr", "4i", 0.3075, 0, 0.6688], ["Ta", "4h", 0, 0.2353, 0.5], ["O", "4i", 0.001, 0, 0.6863], ["O", "4i", 0.4991, 0, 0.6747], ["O", "8j", 0.1553, 0.2504, 0.0776], ["O", "8j", 0.1589, 0.2609, 0.5788]], "relaxed_in": "r²SCAN", "starting_structure": "a calculated one from the Alexandria database"}, "ground_state": {"method": "r²SCAN", "program": "our DFT code", "energy_above_hull_meV_per_atom": 22, "band_gap_eV": 0.89, "band_gap_with_spin_orbit_eV": 0.86, "magnetic_order_without_4f_moments": "antiferromagnetic"}, "notes_on_the_results": {"notes": ["HSE06 with spin–orbit coupling isn't set up here for magnets. The change that the coupling makes in VASP's r²SCAN would leave a gap of 1.64 eV, but what it does to this partly filled shell there needn't hold in HSE06."]}, "run_times": {"this_property": ["Our DFT code, HSE06 single point with band energies (38 atoms, 18 k-points, bands at 9 k-points, spin-polarised): 22 min on 32 vCPUs (Intel Xeon)."]}}